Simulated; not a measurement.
{"formula": "Ni9Sb2As", "space_group": "P4/mmm", "property": "plasma frequency and Fermi velocity", "method": {"name": "r²SCAN", "program": "The DFT code and BoltzTraP2 26.3.1", "known_error": "In our tests on 28 metals, its plasma frequencies missed the measured ones by 13% in the median and were mostly too high, most of all in the magnets Fe and FeSn, at 1.7 and 2.6 times the measured."}, "notes": ["BoltzTraP2 interpolated the bands from 2223 irreducible k-points. The sums over the Fermi surface are at 300 K, without spin–orbit coupling. The plasma frequency is Drude's, unscreened. All electrons are taken to have one mean free path λ, which isn't calculated. Correlations that make electrons heavier are left out.", "These are the figures of the magnetic order that is given, and can change much with that order."], "caution": "The crystal's structure or ground state is in some doubt; see the notes after the results.", "structure": {"cell": {"a": 3.657, "c": 10.888}, "sites": [["Ni", "1a", 0, 0, 0], ["Ni", "2e", 0, 0.5, 0.5], ["Ni", "2g", 0, 0, 0.3273], ["Ni", "4i", 0, 0.5, 0.1564], ["Sb", "2h", 0.5, 0.5, 0.3292], ["As", "1c", 0.5, 0.5, 0]], "relaxed_in": "r²SCAN", "starting_structure": "a calculated one from the Alexandria database"}, "values": {"plasma_frequency_eV": 3.59, "rms_fermi_velocity_1e5_m_per_s": 2.51, "resistivity_times_mean_free_path_1e-16_ohm_m2": 10.9, "lowest_plasma_frequency_eV": 3.19, "highest_plasma_frequency_eV": 3.77, "resistivity_times_mean_free_path_along_best_axis_1e-16_ohm_m2": 9.79, "resistivity_times_mean_free_path_along_worst_axis_1e-16_ohm_m2": 14.1, "spin_polarisation_of_current_percent": 26}, "ground_state": {"method": "r²SCAN", "program": "dft", "energy_above_hull_meV_per_atom": 59, "magnetic_order": "ferromagnetic", "kind_of_order_is_decided_in_this_method": false}, "notes_on_the_results": {"notes": ["The plasma frequency is 3.77 eV in the ab plane and 3.19 along c, with a root mean square of 3.59.", "The resistivity times λ is 9.79 × 10⁻¹⁶ Ω m² in the ab plane and 14.1 along c, with a harmonic mean of 10.9.", "The mean plasma frequency is 2.85 eV for the majority spin and 2.17 eV for the minority spin, which add in squares. In these sums the two spins have 0.61 and 0.34 states per eV and atom, with root-mean-square velocities of 2.49 and 2.53 × 10⁵ m/s. With one relaxation time, the current's spin polarisation is 26%, in favour of the majority spin.", "The remaining notes are on the crystal's structure and ground state.", "The magnetic order is undecided, since the lowest states are too close to rank with confidence. DFT often gives a metal weak moments that the real one lacks, so this one's may not be real."]}, "run_times": {"this_property": ["r²SCAN single point with band energies, 16 runs (12 atoms, 588 k-points, spin-polarised): from 15 s (bands at 60 k-points) to 2.3 min (bands at 320 k-points) on 16 vCPUs, summing to 9.7 min.", "BoltzTraP2, band interpolation and Boltzmann transport, 5 runs (12 atoms): from 11 s (21 bands, 60 irreducible k-points) to 68 s (22 bands, 2,223 irreducible k-points) on 4 vCPUs (AMD EPYC), summing to 2.0 min.", "Together these used 2.7 vCPU-hours."]}}